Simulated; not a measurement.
{"formula": "CaCu3V4O12", "space_group": "R-3", "property": "orbital make-up of the electronic states", "method": {"name": "r²SCAN+U (U = 1 eV on V), with Löwdin's projections of the states", "program": "our DFT code", "known_error": "In our tests on eleven compounds of Cr to Ni, VASP's U, which acts on other orbitals than our DFT code's, gave the d states 1 to 9 points more of the valence edge, in one made the lowest empty state another band's, and moved the d states' centre up by up to 0.4 eV and the anion's p down by up to 0.6 in the five where those were compared, while another choice of orbitals often changes a share by 10 to 60% of itself."}, "notes": ["Our DFT code projects the states on free atoms' orbitals, made orthogonal by Löwdin's method, and our own script averages over energy, so counts and shares are approximate.", "A shell's centre is the mean energy of the middle 80% of its filled states, over all its element's atoms, and its marks are the means around their 10% and 90% points. Its count includes its share of the bonds, so a formally empty shell has one too.", "What a shell has below the lowest energy that is counted, as in the 2s bands of N, O and F, is left out, so its count can be short.", "Energies are from the Fermi level, and states are counted down to −12 eV. A shell may have gaps between its marks, so its centre is a mean and needn't be a level. Weight in a distant band can pull a mark far out, and the centre too.", "The U lowers the filled states of the shell that it acts on and raises the empty ones, so these figures depend on its size.", "Densities of states are of both spins, and are converged to about 5%, except beside narrow peaks and in dips. Those at the Fermi level are averaged over about 0.1 eV, so beside a steep edge they take in its tail.", "The rest of the states lies in shells that aren't named, such as most elements' outer s, or in no orbital, as between the atoms. Most metals' empty p shells aren't projected on, so their neighbours' counts and shares take in part of that weight.", "The empty d shell of Ca is projected on for the shares, and not for the counts.", "The d shell of Ca is wide enough to take in part of the neighbours' states, so its weight at the Fermi level can be too high.", "The remaining notes are on the crystal's structure and ground state.", "The measured crystal that matches it was made under high pressure, and may be only metastable at normal pressure.", "r²SCAN binds monovalent Cu in oxides too weakly against divalent Cu and the metal, by about 0.1 eV for each Cu atom in our test against measurement. So it makes Cu₂O unstable against CuO and Cu, though the real one is stable.", "r²SCAN+U can choose the wrong magnetic order, or give one to a crystal that really has none.", "With a U, an order of the d orbitals can distort a crystal far more than it really does."], "caution": "The crystal's structure or ground state is in some doubt; see the notes after the results.", "values": {"filled_shells": {"Cu 3d": {"electrons_per_atom": 9.3, "centre_eV": -2.37, "lower_mark_eV": -5.1, "upper_mark_eV": -1.1}, "V 3d": {"electrons_per_atom": 2.9, "centre_eV": -3.79, "lower_mark_eV": -6.4, "upper_mark_eV": -0.4}, "O 2p": {"electrons_per_atom": 5.0, "centre_eV": -4.23, "lower_mark_eV": -6.4, "upper_mark_eV": -1.7}}, "states_at_the_fermi_level_per_eV_per_atom": 0.056, "mean_states_per_eV_per_atom_in_ranges_from_the_fermi_level": {"−1.5 to 0 eV": 0.42, "−0.3 to 0 eV": 0.23, "0 to 0.3 eV": 0.037, "0 to 1.5 eV": 0.26}, "shares_at_the_fermi_level_percent": {"V 3d": 64, "O 2p": 26, "Cu 3d": 7, "the rest": 2}, "states_at_the_fermi_level_per_eV_per_atom_of_its_element": {"Ca 3d": 0.005, "Cu 3d": 0.028, "V 3d": 0.18, "O 2p": 0.024}}, "structure": {"cell": {"a": 10.324, "c": 6.3}, "sites": [["Ca", "3a", 0, 0, 0], ["Cu", "9e", 0.5, 0, 0], ["V", "3b", 0, 0, 0.5], ["V", "9d", 0.5, 0, 0.5], ["O", "18f", 0.0183, 0.1593, 0.6789], ["O", "18f", 0.0443, 0.2645, 0.074]], "relaxed_in": "r²SCAN+U (U = 1 eV on V)", "starting_structure": "a measured one from the Crystallography Open Database"}, "ground_state": {"method": "r²SCAN+U", "program": "our DFT code", "energy_above_hull_meV_per_atom": 17, "magnetic_order": "ferrimagnetic"}, "notes_on_the_results": {"notes": ["Within 1.5 eV of the Fermi level the density of states, per eV and atom and averaged over about 0.1 eV, is highest (0.91) at the lower end of that range. Within 1.5 eV of the Fermi level it is lowest (0.035) at +0.10 eV.", "The remaining notes are on the crystal's structure and ground state.", "The crystal's relaxation began in space group Im-3 with 20 atoms in the primitive cell, and didn't keep that symmetry.", "The electrons with a U may settle in several states, and this is the lowest that a search found in this cell.", "The crystal comes out as a metal with its U, which suits insulators: a U favours moments, and an order of charges or orbitals that would open a gap can be missed."]}, "run_times": {"this_property": ["Our DFT code, r²SCAN+U single point with density of states, 2 runs (20 atoms, 7×7×7 k-mesh, 13×13×13 k-mesh for the density of states, spin-polarised): 6.2 to 7.0 min each on 16 vCPUs (AMD EPYC).", "Of these, the runs added for the analysis of the shells (methods run: r²SCAN+U) used 1.9 vCPU-hours.", "Of these, the runs added for the analysis of the Fermi level (methods run: r²SCAN+U) used 99 vCPU-minutes.", "A calculation may also rest on runs that weren't added for it."]}}